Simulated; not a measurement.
{"formula": "Dy2PtAl6Si4", "space_group": "R-3m", "property": "relaxed structure and formation energy", "method": {"name": "r²SCAN", "program": "our DFT code", "known_error": "On compounds of trivalent lanthanides with 4f in the core in our tests, it missed measured volumes by 1.5% and five formation enthalpies by 0.1 eV per atom on average. Its competing phases and elements may have used one too. Put on one zero, their energies agreed within 0.13 meV per atom in nine of ten, but about one magnetic run in fifty ended in another state."}, "notes": ["A learned potential took the relaxation's first steps, and DFT finished it. No distortion of lower symmetry was looked for, except any that an order of spins or orbitals brings, so the crystal may be unstable against one.", "The values with spin–orbit coupling rest on a further run, with no atom moved. All the others leave it out. The coupling's change in the states at the Fermi level is from a coarse mesh of k-points, which in our tests left it up to 0.06 per eV per atom off.", "The hull is built from a list of measured and predicted phases of these elements, in the same method. Most of those were relaxed by a learned potential and then loosely by DFT, which in a few left the potential's cell as it was.", "The states at the Fermi level are averaged over about 0.1 eV.", "A label such as Al1 counts that element's sites, in the structure's order.", "Our list of phases has no other structure of this formula, so none was compared.", "Dy is calculated as trivalent, with its 4f electrons held in the core, so their moment and levels are left out. Its PAW file is pslibrary's, regenerated with an added f projector that was set by agreement with VASP.", "Holding 4f in the core leaves false steps in formation energy from one lanthanide to the next. The energy above the hull mostly cancels these steps. A frozen 4f shell overstates the lanthanides' contraction. In our r²SCAN tests against measured cells, insulators' volumes were typically 2% too large with Pr or Nd and 1 to 2% too small with Dy to Tm, against 0.5% too large with Y, La or Lu.", "Its values with spin–orbit coupling are our DFT code's without it, plus the changes that VASP finds in r²SCAN, since our DFT code can't add it with our PAW files that hold 4f electrons in the core."], "structure": {"cell": {"a": 4.146, "c": 50.759}, "sites": [["Dy", "6c", 0, 0, 0.4337], ["Pt", "3a", 0, 0, 0], ["Al", "6c", 0, 0, 0.0497], ["Al", "6c", 0, 0, 0.1849], ["Al", "6c", 0, 0, 0.3182], ["Si", "6c", 0, 0, 0.135], ["Si", "6c", 0, 0, 0.2662]], "relaxed_in": "r²SCAN", "before_relaxation": {"source": "a measured one from the Crystallography Open Database", "space_group": "R-3m", "cell": {"a": 4.15, "c": 50.64}, "sites": [["Dy", "6c", 0, 0, 0.4338], ["Pt", "3a", 0, 0, 0], ["Al", "6c", 0, 0, 0.0499], ["Al", "6c", 0, 0, 0.1852], ["Al", "6c", 0, 0, 0.3182], ["Si", "6c", 0, 0, 0.1349], ["Si", "6c", 0, 0, 0.2659]]}}, "values": {"formation_energy_eV_per_atom": -0.581, "energy_above_hull_meV_per_atom": 0, "band_gap_eV": 0.0, "states_at_fermi_level_per_eV_per_atom": 0.21, "unenhanced_sommerfeld_coefficient_mJ_per_K2_per_mol_of_atoms": 0.5, "density_g_per_cm3": 5.24, "volume_Å3_per_atom": 19.37, "magnetic_order_without_4f_moments": "none", "formation_energy_with_spin_orbit_eV_per_atom": -0.575, "band_gap_with_spin_orbit_eV": 0.0, "states_at_fermi_level_with_spin_orbit_per_eV_per_atom": 0.21, "dimensions_of_bonding": 3, "is_polar": false, "nearest_neighbours_Å": {"Al–Si": 2.49, "Pt–Al": 2.51, "Dy–Si": 2.93}, "neighbours": {"Dy": "6 Si (3 at 2.93 and 3 at 2.97 Å) and 6 Al (3 at 3.42 and 3 at 3.51 Å)", "Pt": "8 Al (6 at 2.51 and 2 at 2.52 Å) [cube]", "Al1": "1 Pt at 2.52 Å, 3 Si at 2.55 Å and 3 Al at 2.97 Å", "Al2": "4 Si (3 at 2.49 and 1 at 2.53 Å), 3 Al at 3.03 Å and 3 Dy at 3.42 Å", "Al3": "3 Pt at 2.51 Å, 1 Si at 2.64 Å and 6 Al (3 at 2.85 and 3 at 2.97 Å)", "Si1": "4 Al (3 at 2.49 and 1 at 2.53 Å) and 3 Dy at 2.97 Å", "Si2": "4 Al (3 at 2.55 and 1 at 2.64 Å) and 3 Dy at 2.93 Å"}, "lowest_mixture_of_other_formulas": [{"formula": "DyAl2Si2", "space_group": "P-3m1", "share_of_atoms": 0.598, "formation_energy_eV_per_atom": -0.418, "structure_is_from": "the Materials Project"}, {"formula": "Dy4Pt9Al24", "space_group": "P-1", "share_of_atoms": 0.316, "formation_energy_eV_per_atom": -0.997, "structure_is_from": "the Materials Project"}, {"formula": "Si", "share_of_atoms": 0.068}, {"formula": "Al", "share_of_atoms": 0.017}], "energy_above_that_mixture_meV_per_atom": -16}, "measured": ["Measured at an unlisted temperature: a = 4.150 Å and c = 50.640 Å (Latturner et al., Inorganic Chemistry, 2003; COD 4312599). The relaxed volume is the same. In the measured cell, the relaxed fractional coordinates put every atom within 0.02 Å of its measured place.", "Measured: volume 19.37 Å³/atom (293 K, diffraction)."], "notes_on_the_results": {"notes": ["The formation energy is relative to hcp Dy (taken without spin, though weak 5d moments would lower it by about 20 meV per atom), fcc Pt, fcc Al and diamond Si.", "No moments survive from a start with parallel spins."]}, "run_times": {"relaxation_and_ground_state": ["Our DFT code, r²SCAN single point, 4 runs (13 atoms): from 8 s (169 k-points, light settings) to 15 s (361 k-points) on 4 vCPUs (AMD EPYC), summing to 45 s.", "Our DFT code, r²SCAN relaxation (13 atoms, 196 k-points, 6 steps): 10 s on 16 vCPUs (AMD EPYC).", "Our DFT code, r²SCAN single point with band energies (13 atoms, 200 k-points, bands at 111 k-points): 12 s on 16 vCPUs (AMD EPYC)."]}}